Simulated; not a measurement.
{"formula": "YCo4B", "space_group": "P6/mmm", "property": "relaxed structure and formation energy", "method": {"name": "r²SCAN", "program": "dft", "known_error": "On magnetic metals in our tests, it missed measured formation enthalpies by 0.08 eV per atom and volumes by 2% on average. Its competing phases and elements may have used one too. Put on one zero, their energies agreed within 0.13 meV per atom in nine of ten, but about one magnetic run in fifty ended in another state."}, "notes": ["A learned potential took the relaxation's first steps, and DFT finished it. No distortion of lower symmetry was looked for, except any that an order of spins or orbitals brings, so the crystal may be unstable against one.", "The hull is built from a list of measured and predicted phases of these elements, in the same method. Most of those were relaxed by a learned potential and then loosely by DFT, which in a few left the potential's cell as it was.", "In our tests the cohesive energies of 22 transition metals missed by 0.4 eV per atom on average, and a compound carries its elements' errors in proportion.", "The states at the Fermi level are averaged over about 0.1 eV.", "A label such as Y1 counts that element's sites, in the structure's order.", "r²SCAN puts the magnetic metals Cr, Fe and Co too low in energy beside many of their compounds, so one that has been made can seem unstable, most of all where that element is among its competing phases. In our tests, the formation energies of CoSb, Co₂P, Zr₂Co, HfCo₂, FeGe, FeSi and Cr₃Si lay about 0.1 to 0.2 eV per atom above measured ones, but those of Pt's alloys with Cr or Fe (CrPt₃, FePt, FePt₃ and Fe₃Pt) lay about as far below.", "r²SCAN can give a metal moments that are too large, or that the real one lacks, and can choose the wrong order."], "caution": "Some of these results are doubtful; see the notes after them.", "values": {"formation_energy_eV_per_atom": -0.212, "energy_above_hull_meV_per_atom": 57, "cohesive_energy_eV_per_atom": 5.08, "band_gap_eV": 0.0, "states_at_fermi_level_per_eV_per_atom": 0.57, "unenhanced_sommerfeld_coefficient_mJ_per_K2_per_mol_of_atoms": 1.35, "density_g_per_cm3": 7.54, "volume_Å3_per_atom": 12.31, "magnetic_order": "ferromagnetic", "kind_of_order_is_decided_in_this_method": false, "net_moment_μB_per_formula_unit": 4.51, "dimensions_of_bonding": 3, "is_polar": false, "nearest_neighbours_Å": {"Co–B": 2.05, "Co–Co": 2.42, "Y–Co": 2.9}, "neighbours": {"Y1": "18 Co (6 at 2.90 and 12 at 3.17 Å) and 2 Y at 3.38 Å", "Y2": "12 Co at 2.90 Å, 6 B at 2.90 Å and 2 Y at 3.38 Å", "Co1": "9 Co (6 at 2.42 and 3 at 2.90 Å) and 3 Y at 2.90 Å", "Co2": "2 B at 2.05 Å (90° apart), 6 Co (2 at 2.42 and 4 at 2.51 Å) and 4 Y (2 at 2.90 and 2 at 3.17 Å) [1 more Co at 2.89 Å]", "B": "6 Co at 2.05 Å and 3 Y at 2.90 Å [BCo₆Y₃ tricapped trigonal prism]"}, "lowest_mixture_of_other_formulas": [{"formula": "YCo2B2", "space_group": "I4/mmm", "share_of_atoms": 0.417, "formation_energy_eV_per_atom": -0.526, "structure_is_from": "the Materials Project"}, {"formula": "YCo11", "space_group": "I4_1/amd", "share_of_atoms": 0.4, "formation_energy_eV_per_atom": -0.06, "structure_is_from": "our own calculations"}, {"formula": "Y3Co8", "space_group": "Im-3m", "share_of_atoms": 0.183, "formation_energy_eV_per_atom": -0.14, "structure_is_by_analogy": true}], "energy_above_that_mixture_meV_per_atom": 57}, "measured": ["Measured at an unlisted temperature: a = 5.020 Å and c = 6.893 Å (Chacon and Isnard, Journal of Applied Physics, 2001; COD 1511072). The relaxed volume is 1.8% smaller. In the measured cell, the relaxed fractional coordinates put every atom within 0.02 Å of its measured place.", "The measured magnetic order is ferromagnetic, at 4 K, from magnetisation measurements, on a polycrystal (Caraballo Vivas, arXiv:1707.09868, 2017).", "The measured net moment is 2.82 μB per formula unit, with saturation not fully attained at 9 T, at a low temperature, by magnetisation measurements, on a polycrystal (Burzo et al., Journal of Magnetism and Magnetic Materials, 2007).", "The measured ordered moment of its Co atoms is 1.6 μB, the larger of two different cobalt moments (quoted by Zlotea, thesis, 2002).", "The measured Curie temperature is 380 K, by magnetometry, on a polycrystal (Caraballo Vivas, arXiv:1707.09868, 2017).", "A real order can be non-collinear, or repeat over a longer distance than any of the few arrangements that are calculated.", "A measured moment includes the orbital part, which a calculation without spin–orbit coupling leaves out.", "An ordered moment that is measured by neutrons includes the orbital part, and in an antiferromagnet is lowered by zero-point fluctuations of the spins, while a calculated one is the spin within a sphere.", "Measured: saturation moment per atom 0.443 μB.", "Measured: saturation moment per atom 0.442 μB (CeCo4B type, 4.2 K).", "Measured: volume 12.54 Å³/atom (diffraction)."], "structure": {"cell": {"a": 5.023, "c": 6.759}, "sites": [["Y", "1a", 0, 0, 0], ["Y", "1b", 0, 0, 0.5], ["Co", "2c", "1/3", "2/3", 0], ["Co", "6i", 0.5, 0, 0.2859], ["B", "2d", "1/3", "2/3", 0.5]], "relaxed_in": "r²SCAN", "before_relaxation": {"source": "a measured one from the Crystallography Open Database", "space_group": "P6/mmm", "cell": {"a": 5.02, "c": 6.893}, "sites": [["Y", "1a", 0, 0, 0], ["Y", "1b", 0, 0, 0.5], ["Co", "2c", "1/3", "2/3", 0], ["Co", "6i", 0.5, 0, 0.283], ["B", "2d", "1/3", "2/3", 0.5]]}}, "notes_on_the_results": {"notes": ["The formation energy is relative to hcp Y (ferromagnetic in r²SCAN, unlike the real metal; the moments lower it by about 40 meV per atom), ferromagnetic fcc Co (lower in r²SCAN than its usual form) and α-rhombohedral B.", "Learned potentials relaxed some other structures of this formula and put them higher, and DFT didn't calculate them. The nearest is in space group P-6m2, and is estimated to lie about 125 meV per atom higher.", "The relaxed crystal is itself among the listed phases, one from the Materials Project, and the Materials Project or the COD lists a sample in its space group.", "The magnetic order is undecided, since no other order was obtained on this structure.", "A distortion to a lower symmetry strains the crystal by up to 1.4% and shifts atoms by up to 0.03 Å, which is averaged out in the structure that is given."]}, "run_times": {"relaxation_and_ground_state": ["r²SCAN single point, 6 runs (spin-polarised): from 24 s (12 atoms, 100 k-points) to 8.7 min (12 atoms, 384 k-points, light settings) on 4 vCPUs, summing to 16 min.", "r²SCAN single point, 11 runs (spin-polarised): from 17 s (12 atoms, 800 k-points) to 6.3 min (12 atoms, 384 k-points, light settings) on 16 vCPUs, summing to 31 min.", "r²SCAN single point, 4 runs (12 atoms, 384 k-points, spin-polarised, light settings): 11 to 78 s each on one H100 GPU, summing to 3.1 min.", "r²SCAN relaxation (12 atoms, 384 k-points, spin-polarised, 7 steps): 4.7 min on 4 vCPUs (Intel Xeon 6975P-C).", "r²SCAN relaxation (12 atoms, 800 k-points, spin-polarised, 5 steps): 95 s on 16 vCPUs (Intel Xeon).", "r²SCAN single point, 5 runs: from 5 s (12 atoms, 384 k-points, light settings) to 4.5 min (24 atoms, 192 k-points, spin-polarised, light settings) on 4 vCPUs, summing to 9.2 min.", "r²SCAN single point, 2 runs (12 atoms, 384 k-points, spin-polarised, light settings): 13 to 38 s each on 16 vCPUs (AMD EPYC).", "r²SCAN single point, with its SCF unconverged, 8 runs (12 atoms, 384 k-points, spin-polarised, light settings): 6.8 to 23 min each on 4 vCPUs, summing to 1.8 h.", "r²SCAN relaxation, 4 runs (spin-polarised): from 77 s (12 atoms, 384 k-points, 7 steps) to 4.4 min (12 atoms, 384 k-points, 9 steps) on 4 vCPUs, summing to 9.8 min.", "r²SCAN relaxation (12 atoms, 800 k-points, spin-polarised, 3 steps): 42 s on 16 vCPUs (Intel Xeon Platinum 8375C).", "r²SCAN single point with band energies (12 atoms, 800 k-points, bands at 246 k-points, spin-polarised): 2.1 min on 4 vCPUs (Intel Xeon 6975P-C).", "Together these used 19 vCPU-hours and 3.1 min of an H100."]}}